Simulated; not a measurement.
{"material": "amorphous Bi₃₉Ta₃₇Zr₂₄ oxide", "nominal_atomic_percent": {"Bi": 13.04, "O": 66.56, "Ta": 12.37, "Zr": 8.03}, "how_its_cells_were_made": "The learned potential PET-MAD-S 1.6 cooled 6 melts of about 101 atoms (starting temperature 4200 to 4500 K) at 92 to 99 K/ps, with its pressure corrected to DFT's, to 45% of their starting temperature, and then to 300 K in a few ps. VASP, in r²SCAN+rVV10 without spin, then relaxed each glass's atoms and volume at 0 K. Springs kept the hot anions from pairing. So fast a quench leaves more disorder than a real glass has, and the composition may really crystallise or unmix.", "cell": "Number 1 of 6. One cell's values scatter about the glass's.", "atoms_in_the_cell": {"Bi": 13, "O": 68, "Ta": 13, "Zr": 8}, "structure": {"method": "A learned potential's quench, last relaxed in r²SCAN+rVV10 by our DFT code.", "cubic_cell_side_angstrom": 11.485, "positions_angstrom": {"Bi": [[9.35, 6.4, 3.32], [7.84, 2.29, 0.8], [4.12, 4.46, 3.3], [11.16, 5.18, 0.27], [3.8, 5.73, 10.78], [0.57, 11.08, 10.06], [10.08, 6.46, 8.04], [5.07, 6.04, 7.29], [1.39, 10.71, 2.17], [8.55, 9.64, 6.3], [8.48, 10.91, 9.71], [5.38, 8.97, 1.04], [2.22, 7.73, 5.12]], "O": [[0.23, 3.42, 5.45], [1.37, 8.29, 3.31], [9.19, 1.21, 11.13], [4.93, 4.97, 1.01], [10.13, 7.17, 10.26], [7.1, 4.2, 7.47], [5.01, 9.83, 6.59], [0.67, 0.64, 6.62], [10.54, 10.53, 5.42], [1.46, 6.26, 0.1], [0.35, 5.2, 8.05], [5.44, 5.11, 9.33], [6.31, 7.35, 0.01], [0.56, 8.18, 6.46], [4.54, 7.81, 8.42], [11.43, 3.21, 10.61], [7.77, 6.71, 9.12], [8.41, 0.13, 7.18], [2.23, 10.11, 5.44], [7.74, 2.78, 5.19], [4.07, 11.25, 0.97], [2.42, 3.45, 4.21], [3.44, 2.53, 1.57], [1.29, 8.99, 0.74], [10.58, 10.25, 7.81], [9.44, 5.21, 6.21], [5.02, 9.72, 10.5], [5.01, 2.47, 8.0], [5.93, 2.33, 3.03], [9.84, 2.67, 7.36], [3.66, 7.71, 1.3], [4.62, 6.39, 4.76], [6.08, 1.07, 0.76], [0.85, 3.7, 1.51], [2.72, 4.02, 10.43], [6.38, 7.48, 2.65], [7.09, 9.48, 8.36], [10.8, 10.46, 2.25], [7.76, 5.23, 11.23], [3.3, 0.82, 6.35], [8.53, 1.26, 2.74], [1.62, 1.35, 9.54], [8.78, 6.98, 1.28], [3.32, 0.84, 3.73], [4.29, 11.27, 8.78], [4.96, 3.87, 5.6], [5.94, 1.02, 5.7], [9.4, 4.72, 9.05], [1.25, 0.59, 0.51], [7.79, 3.0, 9.96], [9.92, 1.55, 5.2], [5.7, 11.35, 3.43], [8.17, 9.26, 11.1], [1.06, 5.78, 5.16], [8.11, 10.93, 4.51], [11.38, 6.19, 2.32], [3.91, 1.71, 10.43], [10.12, 4.29, 3.71], [7.71, 5.1, 2.94], [3.0, 5.65, 7.18], [2.18, 2.95, 7.09], [2.44, 5.73, 2.8], [6.67, 0.41, 9.82], [0.54, 0.95, 3.75], [6.99, 8.02, 5.53], [4.39, 9.17, 4.01], [10.56, 0.94, 8.93], [1.74, 10.17, 8.38]], "Ta": [[9.64, 3.54, 5.46], [1.81, 7.44, 1.62], [6.08, 2.84, 6.53], [5.24, 9.53, 8.44], [4.54, 1.18, 2.23], [5.65, 7.85, 4.31], [1.46, 4.67, 6.71], [7.37, 4.76, 9.34], [5.01, 0.26, 10.69], [7.1, 1.07, 4.09], [8.38, 7.43, 10.92], [10.22, 0.74, 6.97], [0.79, 10.02, 6.79]], "Zr": [[6.73, 5.79, 1.39], [1.8, 1.69, 5.16], [9.86, 2.72, 9.54], [0.78, 4.5, 3.41], [3.23, 1.55, 8.29], [10.12, 0.1, 3.66], [1.9, 2.53, 11.43], [4.28, 10.99, 5.14]]}}, "density": {"method": "The volume that VASP's r²SCAN+rVV10 gave after the learned potential's quench.", "known_error": "It was 4% from the measured density (root mean square) in 45 oxide glasses and dense films.", "g_per_cm3": 7.55}, "thermal_conductivity": {"method": "Calculated by the harmonic theory of Allen and Feldman, in r²SCAN+rVV10 without spin, by our plane-wave PAW DFT code. That relaxed the cell's atoms again at its volume, to 0.003 eV/Å, and found its force constants by perturbation theory, at 500 eV and Γ. They were interpolated to 4×4×4 wavevectors, with the long-ranged forces of the Born charges. A mode's diffusivity sums its couplings to the others by the heat flux, and we gave that sum's delta function a Gaussian's standard deviation of 0.96 meV, which is four spacings of the lower half of the modes. The modes have Bose–Einstein statistics, and the structure is frozen at every temperature. Anharmonicity, the long free paths of sound waves, any electrons' heat and a film's interfaces are left out.", "known_error": "It usually reads low, and it failed its check on films. For about 55 bulk oxide glasses at room temperature, it gave a median 0.8 of the measured value, and 0.65 to 1.1 for eight in ten. About a quarter of those were measured as diffusivities, which we multiplied by our own heat capacities. For 19 oxide and nitride films the median was 0.8 too, but that range was 0.5 to 1.6, and it predicted the changes between one laboratory's films no better than assuming none. In–Zn and In–Ga–Zn oxides read 0.45 to 0.75, and no oxide of Hf or Zr could be checked. Other temperatures are nearly unchecked, and the cold values can be much lower still, as Si₃N₄'s was at 100 K.", "at_300_k_w_per_m_k": 0.591, "along_x_y_and_z_at_300_k_w_per_m_k": [0.621, 0.507, 0.644], "by_temperature_w_per_m_k": {"100 K": 0.299, "150 K": 0.406, "200 K": 0.488, "250 K": 0.547, "300 K": 0.591, "400 K": 0.646, "500 K": 0.677, "600 K": 0.696}}, "dielectric_response": {"method": "Perturbation theory in r²SCAN+rVV10 by our DFT code, on a shifted 2×2×2 mesh, with the ions' part from the harmonic modes at Γ. One soft mode can dominate that part in a cell.", "known_error": "These weren't themselves checked against measurements. In 356 oxide cells both constants were a median 2% above those of a method in VASP, whose static constant erred by about 25% against measured oxides. That one was 1.6 to 1.8 times too high for five of nine films with much La or Zr, and only 0.4 to 0.6 of the four highest measured constants, those of Nb₂O₅, SrTa₂O₆, LaLuO₃ and a bismuth borate.", "electronic_dielectric_constant": 4.6, "static_dielectric_constant": 28.4, "mean_born_charges_e": {"Bi": 4.27, "O": -2.52, "Ta": 5.66, "Zr": 5.27}}, "run_times": ["r²SCAN+rVV10 relaxation, perturbation theory with a field and Allen–Feldman sums in our DFT code (102 atoms): 688 s on 16 vCPUs (AMD EPYC)."]}